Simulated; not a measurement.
{"formula": "La2PdAl3", "space_group": "R-3m", "property": "optical response and colour of a metal", "method": {"name": "r²SCAN", "program": "dft", "known_error": "In our tests on 21 metals, its reflectance near 633 nm missed the measured one by 4 percentage points in the median, but by 19 to 28 in copper, TiN and AuAl₂, and in an earlier test by 38 in VN."}, "notes": ["The spectrum is that of independent particles, without local fields or spin–orbit coupling. The free electrons' damping isn't calculated, but taken as 0.1 eV. The transitions between bands are smeared by 0.1 eV, and their lifetimes, which would smooth peaks and dips, are left out.", "A reflectance is a flat surface's at normal incidence, and the colour is that of its mirror reflection in daylight. They and ε are means over polarisations. The film is free-standing and has that mean ε, and the sunlight is AM1.5G. The sphere is far smaller than the wavelength, and a value for a range is a mean over photon energy.", "r²SCAN misplaces the f levels of La, so the transitions from or to them are unreliable.", "The lowest plasmon is taken as the first energy at which ε₁ rises through zero with an ε₂ under 2, or under 5 if that zero is sharp. The strongest peak of energy loss can lie far higher. Over 8 eV ε₁ often grazes zero, so the plasmon can be many eV wide, and another zero could have counted. Its energy hasn't been tested against measurement."], "structure": {"cell": {"a": 5.706, "c": 13.689}, "sites": [["La", "6c", 0, 0, 0.3775], ["Pd", "3a", 0, 0, 0], ["Al", "9d", 0.5, 0, 0.5]], "relaxed_in": "r²SCAN", "starting_structure": "a calculated one from the Alexandria database"}, "values": {"unscreened_plasma_energy_of_free_electrons_eV": 4.32, "least_unscreened_plasma_energy_over_polarisations_eV": 4.15, "polarisation_of_plasmon_and_onset": "along c", "lowest_plasmon_eV": 12.89, "interband_onset_eV": null, "reflectance_percent": {"450 nm": 61, "550 nm": 61, "633 nm": 62, "650 nm": 62}, "permittivity_at_633_nm": {"ε1": -6.6, "ε2": 24}, "interband_ε2": {"0.5 eV": 43, "0.75 eV": 38, "1 eV": 47, "1.25 eV": 43, "1.5 eV": 33, "2 eV": 23, "3 eV": 10, "5 eV": 8.0}, "plasmonic_quality_−ε1/ε2_at_633_nm": 0.27, "colour_CIELAB": {"L*": 83, "a*": 0, "b*": 1, "C*": 1}, "sunlight_absorbed_by_an_opaque_piece_percent": 36, "daylight_through_a_10_nm_film_percent": 20, "width_of_hyperbolic_range_eV": 0.0, "absorption_of_a_small_sphere_in_water_um2_per_um3": {"400 to 700 nm": 16, "700 to 1350 nm": 3.9}, "mean_interband_ε2_from_800_to_2500_nm": 41}, "ground_state": {"method": "r²SCAN", "program": "dft", "energy_above_hull_meV_per_atom": 22, "magnetic_order": "none"}, "notes_on_the_results": {"notes": ["The free electrons' plasma energy is 4.32 eV (4.1 across c and 4.6 along c). The plasmon is given for light polarised along c, where the crystal conducts best. That polarisation's ε₁ first rises through zero at 0.77 eV, but with an ε₂ of 31 that is too damped to count as a plasmon. The lowest zero that is sharp, or has little loss, is the plasmon at 12.89 eV.", "Up to 8 eV, the mean ε₂ of the transitions between bands has a local peak of 47 at 1.0 eV. For light polarised along c, the ε₂ of the transitions between bands is already over 1 at 0.3 eV, the lowest energy that is looked at, so no onset is given. A clear window, in which it stays under 1 just above the plasmon, is looked for only where the plasmon lies under 5 eV.", "The absorption of a small sphere of it in water has no strong, clear peak between 0.5 and 5 eV, but rises to 65 μm² per μm³ by 5 eV. The sphere's plasmon needs ε₁ near −3.5 and a small ε₂.", "From 0.96 eV to 1.18 eV, ε₁ is negative for one polarisation and positive for another, and that is the widest of several such stretches. But to count as hyperbolic it has to be larger in size than ε₂ in both, and no such range is 0.05 eV wide. Within that stretch it comes nearest at 1.13 eV, where ε is −3.3 + 51i across c and 3.0 + 45i along c.", "The remaining notes are on the crystal's structure and ground state.", "Another structure of this formula, one from Alexandria in space group P6_3/mmc, lies 7 meV per atom below the crystal."]}, "run_times": {"this_property": ["r²SCAN single point with independent-particle optics (6 atoms, 8×8×8 k-mesh, 94 bands, k·p interpolation between the k-points): 56 s on 4 vCPUs (Intel Xeon)."]}}